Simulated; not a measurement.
{"formula": "CaVF4", "space_group": "I4_1md", "property": "lattice thermal conductivity", "of": {"temperature_K": 300}, "method": {"name": "the phonons' Boltzmann equation with three-phonon, four-phonon and isotope scattering but none by spins, and wave-like tunnelling between branches, on forces from r²SCAN+U", "program": "The DFT code, phono3py 4.13 and FourPhonon 1.3, with our own scripts for the force constants", "known_error": "In our test of r²SCAN near 300 K on 44 crystals that are bonded in three dimensions, it lay typically 13% above single crystals' measured values and 50% above polycrystals', and one in ten was off by a factor of 2. None of those was a metal or a magnet, or held hydrogen."}, "notes": ["The crystal is taken as perfectly ordered, and any mixing of its elements on one kind of site, as in a solid solution, would usually lower the conductivity, and greatly if their masses differ widely.", "The conductivity is a mean over directions, for the perfect lattice as it is at 0 K, whether or not that survives to this temperature.", "The force constants were fitted to the forces in 118 randomly displaced supercells, with Born charges found by perturbation theory with PBEsol+U, on the crystal as relaxed in that, with a U of 2.4 eV on V.", "The forces are those of the ferromagnetic state that was calculated, at 0 K. Heat that the spins carry is left out, and so is their scattering of phonons. That scattering would lower the lattice's part, above all where the spins are disordered. In our test at 300 K, MnF₂, MnO and MnTe, and NiO and Fe₂O₃ with a U, came out at 0.7 to 1.4 times their measured conductivities, but Cr₂O₃ at 3.4 times.", "The strongest bonds set the cubic forces' share, which says little of a loosely held atom.", "The carriers' medians are weighted by the heat that each mode carries, and that of the free path needn't be the product of the other two. These medians follow whichever modes still carry the heat, so more scattering can raise them.", "Branches are counted from the lowest at each wavevector.", "The phonons' mesh has 686 wavevectors, and a listed mode's share of the heat is that of all its equivalent wavevectors together. The modes nearest Γ also stand for the longer waves that the mesh misses, so their shares, and those of the lowest frequencies, depend on the mesh. The four-phonon rates are sampled at random, so the lifetime and share of a mode that is scattered mostly that way can be far off.", "Tunnelling between branches is in the conductivity, and is left out of the shares of the heat and of the medians.", "An element's sites are numbered in the order in which the structure lists them.", "The heat capacity and the diffusivity too are the vibrations' alone.", "Wavevectors q are in the reciprocal axes of the conventional cell.", "The remaining notes are on the crystal's structure and ground state.", "In our tests on five chlorides and bromides, the gap in r²SCAN with a U was up to 1.5 eV too narrow. We have tested no fluoride, whose gap may be several eV too narrow.", "r²SCAN+U can choose the wrong magnetic order, or give one to a crystal that really has none."], "caution": "The crystal's structure or ground state is in some doubt; see the notes after the results.", "structure": {"cell": {"a": 7.058, "c": 6.789}, "sites": [["Ca", "4a", 0, 0, 0], ["V", "4a", 0, 0, 0.4988], ["F", "8b", 0, 0.1893, 0.2655], ["F", "8b", 0, 0.1988, 0.736]], "relaxed_in": "r²SCAN+U (U = 1 eV on V)", "starting_structure": "a calculated one from the Alexandria database"}, "values": {"conductivity_W_per_m_K": 5.8, "conductivity_by_axis_W_per_m_K": {"a": 5.0, "b": 5.0, "c": 7.2}, "isotopically_pure_conductivity_W_per_m_K": 5.8, "conductivity_in_100_nm_grains_W_per_m_K": 4.7, "conductivity_by_axis_within_one_100_nm_grain_W_per_m_K": {"a": 4.2, "b": 4.2, "c": 5.8}, "frequency_below_which_heat_is_carried_in_100_nm_grains_cm-1": {"50%": 94, "90%": 226}, "percent_of_heat_by_the_lowest_three_branches_in_100_nm_grains": 46, "lattice_thermal_diffusivity_mm2_per_s": 2.3, "isochoric_heat_capacity_MJ_per_m3_K": 2.52, "heat_carriers": {"median_free_path_nm": 12, "median_speed_km_per_s": 2.9, "median_lifetime_ps": 3.6, "percent_of_heat_capacity_that_carries_half_the_heat": 2.2}, "frequency_below_which_heat_is_carried_cm-1": {"50%": 74, "90%": 209}, "percent_of_heat_by_frequency_cm-1": {"0 to 50": 25, "50 to 100": 37, "100 to 150": 18, "150 to 200": 10, "200 to 250": 4, "250 to 300": 4, "over 300": 2}, "percent_of_heat_by_branch": {"1": 23, "2": 21, "3": 8, "4": 9, "5": 5, "6": 7, "7 to 36": 27}, "modes_that_carry_the_most_heat": [{"branch": 4, "at": "q = (1/7, 0, 1/7)", "equivalent_wavevectors": 8, "frequency_cm-1": 63, "speed_km_per_s": 6.2, "lifetime_ps": 10, "percent_of_heat": 3.5}, {"branch": 2, "at": "q = (1/7, 0, 0)", "equivalent_wavevectors": 4, "frequency_cm-1": 19, "speed_km_per_s": 2.8, "lifetime_ps": 69, "percent_of_heat": 2.8}, {"branch": 2, "at": "q = (1/7, 0, 1/7)", "equivalent_wavevectors": 8, "frequency_cm-1": 36, "speed_km_per_s": 3.6, "lifetime_ps": 23, "percent_of_heat": 2.6}, {"branch": 1, "at": "q = (1/7, 0, 1/7)", "equivalent_wavevectors": 8, "frequency_cm-1": 21, "speed_km_per_s": 2.7, "lifetime_ps": 36, "percent_of_heat": 2.3}, {"branch": 4, "at": "q = (1/7, 1/7, 1/7)", "equivalent_wavevectors": 8, "frequency_cm-1": 70, "speed_km_per_s": 5.9, "lifetime_ps": 8.2, "percent_of_heat": 2.2}, {"branch": 2, "at": "q = (2/7, 1/7, 0)", "equivalent_wavevectors": 8, "frequency_cm-1": 50, "speed_km_per_s": 6.1, "lifetime_ps": 6.1, "percent_of_heat": 1.6}, {"branch": 6, "at": "q = (1/7, 0, 2/7)", "equivalent_wavevectors": 8, "frequency_cm-1": 102, "speed_km_per_s": 6.4, "lifetime_ps": 5.0, "percent_of_heat": 1.4}, {"branch": 3, "at": "q = (1/7, 0, 0)", "equivalent_wavevectors": 4, "frequency_cm-1": 48, "speed_km_per_s": 6.8, "lifetime_ps": 6.3, "percent_of_heat": 1.4}], "heat_capacity_weighted_anharmonic_linewidth_percent_of_frequency": 2.5, "cubic_forces_at_classical_thermal_displacements_percent_of_harmonic": 22, "four_phonon_percent_of_heat_carrying_phonons_scattering": 15, "tunnelling_percent_of_conductivity": 11}, "ground_state": {"method": "r²SCAN+U", "program": "dft", "energy_above_hull_meV_per_atom": 55, "magnetic_order": "ferromagnetic", "kind_of_order_is_decided_in_this_method": false}, "notes_on_the_results": {"notes": ["The conductivity would be 19% higher without four-phonon scattering, and 1% lower in the relaxation-time approximation.", "Our own correction for the longest sound waves, which phono3py's mesh samples poorly, gives 8% of the conductivity.", "The grains' walls are taken to scatter every phonon. The conductivity in grains includes 0.61 W/(m K) of tunnelling, which was calculated again with the walls' scattering added to the modes' widths. The values by axis within one grain include tunnelling.", "Tunnelling isn't calculated again for the mean values without four-phonon scattering and with one isotope of each element, but is held at 0.61 W/(m K).", "By the fitted force constants, the lowest optical mode at Γ is 43 cm⁻¹, moving the atoms mostly perpendicular to c, with 100% of its kinetic energy on F (53% on F1 and 47% on F2); and the lowest mode of the waves that double the cell, at the zone-boundary point q = (0, 0, 1), is 40 cm⁻¹, moving the atoms mostly perpendicular to c, with 45% of its kinetic energy on Ca, 36% on F (25% on F1 and 11% on F2) and 19% on V. Under 40 cm⁻¹ the fit can be off by tens of cm⁻¹, and can hide a weak instability. A mode can be low because its atoms are heavy, so these shares needn't show which atom is held most loosely.", "A separate calculation of its harmonic spectrum, by frozen waves, found no imaginary mode at its own wavevectors.", "The remaining notes are on the crystal's structure and ground state.", "The crystal's relaxation began in space group Fdd2 with 12 atoms in the primitive cell, and ended within 0.03 Å of the higher symmetry of space group I4_1md.", "The magnetic order is undecided, since the lowest states are too close to rank with confidence.", "The gap depends on the order: in r²SCAN+U and on the same k-points, another state, with opposed spins and no net moment, has a gap that is 0.20 eV wider."]}, "run_times": {"this_property": ["Drawing of randomly displaced supercells: 1 s on 4 vCPUs (AMD EPYC).", "r²SCAN+U single point, 104 runs (spin-polarised): from 9 s (48 atoms, 4 k-points) to 33 s (60 atoms, 2×2×2 k-mesh) on 16 vCPUs (AMD EPYC), summing to 24 min.", "r²SCAN+U single point, 18 runs (spin-polarised): from 16 s (36 atoms, 4 k-points) to 27 s (60 atoms, 2 k-points) on 4 vCPUs (AMD EPYC), summing to 6.0 min.", "PBEsol+U single point (12 atoms, 4×4×4 k-mesh, spin-polarised): 13 s on 4 vCPUs (AMD EPYC).", "PBEsol+U relaxation (12 atoms, 4×4×4 k-mesh, spin-polarised, 6 steps): 19 s on 4 vCPUs (AMD EPYC).", "PBEsol+U relaxation (12 atoms, 6×6×6 k-mesh, spin-polarised, 2 steps): 12 s on 16 vCPUs (AMD EPYC).", "PBEsol+U single point with band energies (12 atoms, 6×6×6 k-mesh, bands at 67 k-points, spin-polarised): 20 s on 16 vCPUs (AMD EPYC).", "PBEsol+U single point with band energies (12 atoms, 6×6×6 k-mesh, bands at 18 k-points, spin-polarised): 24 s on 4 vCPUs (AMD EPYC).", "PBEsol+U DFPT permittivity and Born charges with their ground state (12 atoms, 105 k-points, further k-points of its own for the field's response, spin-polarised): 26 s on 16 vCPUs (AMD EPYC).", "phono3py and FourPhonon, phonon Boltzmann transport with three-phonon scattering and randomly sampled four-phonon processes, after a fit of force constants to given forces (12 atoms, 686 three-phonon q-points): 3.4 min on 16 vCPUs (AMD EPYC).", "Together these used 8.1 vCPU-hours."]}}